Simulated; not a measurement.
{"formula": "Gd3MoO7", "space_group": "P2_12_12_1", "property": "electric field gradients and quadrupole couplings", "method": {"name": "r²SCAN+U (U = 2.7 eV on Mo)", "program": "dft", "known_error": "In our tests on 74 crystals, none a known magnet or with a U, 83 quadrupole couplings lay typically 10% from the measured ones, but small ones can be far off, and in four salts with nearly degenerate d orbitals Fe's Mössbauer splittings were mostly 1.6 to 3 times too large."}, "notes": ["The gradients are for atoms at rest. Vzz is the tensor's principal value of largest size. A coupling is the size of eQVzz/h, for the isotope's tabulated quadrupole moment Q (Stone, IAEA, INDC(NDS)-0833, 2021). A site's number counts its element's sites in the structure's order.", "Spin–orbit coupling is left out, which can move the gradients at and beside Gd. In our tests it moved some heavy elements' by next to nothing, and Bi's in Bi₂Se₃ by over half.", "The gradient at Gd1, Gd2 and Gd3 is less sure than the known error says: in our tests on three metals, Gd's was 0.4 to 1.6 times the measured one.", "The gradients are those of the magnetic state, whose order, uneven filling of the orbitals or slight distortion can give a site a gradient or an asymmetry that the structure's symmetry forbids. Where it makes a site's atoms differ, the largest is given. An NQR line leaves out the hyperfine field of that order, which would split it.", "The remaining notes are on the crystal's structure and ground state.", "The gap in r²SCAN+U may be too narrow, but a U on Mo or W can also open a gap in a crystal that is really a metal.", "r²SCAN+U can choose the wrong magnetic order, or give one to a crystal that really has none."], "caution": "Some of these results are doubtful; see the notes after them.", "values": {"sites": {"Gd1": {"Vzz_1e21_V_per_m2": 21.9, "asymmetry": 0.68, "isotope": "155Gd", "quadrupole_coupling_size_MHz": 673, "highest_NQR_line_MHz": 361}, "Gd2": {"Vzz_1e21_V_per_m2": -22.9, "asymmetry": 0.43, "isotope": "155Gd", "quadrupole_coupling_size_MHz": 703, "highest_NQR_line_MHz": 362}, "Gd3": {"Vzz_1e21_V_per_m2": 17.7, "asymmetry": 0.76, "isotope": "155Gd", "quadrupole_coupling_size_MHz": 545, "highest_NQR_line_MHz": 297}, "Mo": {"Vzz_1e21_V_per_m2": -4.81, "asymmetry": 0.34, "isotope": "95Mo", "quadrupole_coupling_size_MHz": 2.56, "highest_NQR_line_MHz": 0.75}, "O1": {"Vzz_1e21_V_per_m2": 1.0, "asymmetry": 0.6, "Vzz_axis": "at 81° to its shortest bond (to Gd)", "isotope": "17O", "quadrupole_coupling_size_MHz": 0.619, "highest_NQR_line_MHz": 0.175}, "O2": {"Vzz_1e21_V_per_m2": 1.95, "asymmetry": 0.84, "Vzz_axis": "at 86° to its shortest bond (to Gd)", "isotope": "17O", "quadrupole_coupling_size_MHz": 1.21, "highest_NQR_line_MHz": 0.328}, "O3": {"Vzz_1e21_V_per_m2": -3.89, "asymmetry": 0.6, "Vzz_axis": "at 73° to its shortest bond (to Mo)", "isotope": "17O", "quadrupole_coupling_size_MHz": 2.41, "highest_NQR_line_MHz": 0.681}, "O4": {"Vzz_1e21_V_per_m2": -2.53, "asymmetry": 0.44, "Vzz_axis": "at 45° to its shortest bond (to Mo)", "isotope": "17O", "quadrupole_coupling_size_MHz": 1.56, "highest_NQR_line_MHz": 0.453}, "O5": {"Vzz_1e21_V_per_m2": 0.82, "asymmetry": 0.55, "Vzz_axis": "at 29° to its shortest bond (to Mo)", "isotope": "17O", "quadrupole_coupling_size_MHz": 0.505, "highest_NQR_line_MHz": 0.144}, "O6": {"Vzz_1e21_V_per_m2": -3.84, "asymmetry": 0.56, "Vzz_axis": "at 86° to its shortest bond (to Mo)", "isotope": "17O", "quadrupole_coupling_size_MHz": 2.38, "highest_NQR_line_MHz": 0.677}, "O7": {"Vzz_1e21_V_per_m2": 3.12, "asymmetry": 0.37, "Vzz_axis": "towards a neighbouring Mo", "isotope": "17O", "quadrupole_coupling_size_MHz": 1.93, "highest_NQR_line_MHz": 0.565}}}, "structure": {"cell": {"a": 7.488, "b": 7.473, "c": 10.57}, "sites": [["Gd", "4a", 0.0378, 0.0134, 0.2443], ["Gd", "4a", 0.1986, 0.2535, 0.5173], ["Gd", "4a", 0.2169, 0.2444, 0.9673], ["Mo", "4a", 0.0039, 0.4999, 0.7495], ["O", "4a", 0.0007, 0.7673, 0.3826], ["O", "4a", 0.038, 0.7484, 0.116], ["O", "4a", 0.0891, 0.2539, 0.7431], ["O", "4a", 0.1245, 0.5536, 0.6024], ["O", "4a", 0.1799, 0.9625, 0.6245], ["O", "4a", 0.1979, 0.5322, 0.8725], ["O", "4a", 0.2168, 0.961, 0.8725]], "relaxed_in": "r²SCAN+U (U = 2.7 eV on Mo)", "starting_structure": "a calculated one from the Materials Project"}, "ground_state": {"method": "r²SCAN+U", "program": "dft", "energy_above_hull_meV_per_atom": 3, "magnetic_order": "antiferromagnetic"}, "notes_on_the_results": {"notes": ["By Löwdin's projections, O3's p orbital along the axis of Vzz holds 1.73 electrons, and the two across it 1.62 each on average; O6's p orbital along the axis of Vzz holds 1.71 electrons, and the two across it 1.63 each on average; O7's p orbital along the axis of Vzz holds 1.62 electrons, and the two across it 1.68 each on average. These counts move charge from anions to cations, so they compare only between sites with like neighbours, and to about 0.03 electron. So small an imbalance says little about the gradient.", "Where the asymmetry is near 1, Vzz's sign and axis say little.", "The remaining notes are on the crystal's structure and ground state.", "One compound that might be among its lowest competing phases, Gd₄Mo₄O₁₁ (from the Materials Project, space group Pbam, with 76 atoms in its primitive cell), went uncalculated, so the energy above the hull may be too low.", "The electrons with a U may settle in several states, and this is the lowest that a search found in this cell."]}, "run_times": {"this_property": ["r²SCAN+U single point with electric field gradients (44 atoms, 72 k-points, spin-polarised): 11 min on 16 vCPUs (AMD EPYC).", "r²SCAN+U single point (44 atoms, 72 k-points, spin-polarised): 10 min on 16 vCPUs (Intel Xeon).", "Together these used 5.6 vCPU-hours."]}}